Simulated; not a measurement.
{"formula": "BaSnOS", "space_group": "Pbcm", "property": "band gap under pressure", "method": {"name": "r²SCAN+rVV10, from cells of slightly less and more volume with the shape and atoms relaxed, at 0 K", "program": "dft", "known_error": "In our tests of r²SCAN on nine mostly stiff crystals without moments, the gap's dE/d ln V was on average 1.0 eV from the measured one and its dE/dP 7 meV per GPa, though a soft crystal's error per GPa can be many times that."}, "notes": ["The slopes leave out spin–orbit coupling, which can change them.", "The remaining notes are on the crystal's structure and ground state.", "The gap in r²SCAN+rVV10 is typically 20 to 30% too narrow, by our tests."], "structure": {"cell": {"a": 5.634, "b": 12.519, "c": 5.863}, "sites": [["Ba", "4d", 0.1821, 0.1056, 0.25], ["Sn", "4d", 0.4049, 0.8324, 0.25], ["O", "4c", 0.4057, 0.25, 0], ["S", "4d", 0.3052, 0.4883, 0.25]], "relaxed_in": "r²SCAN+rVV10", "starting_structure": "a calculated one from the Open Quantum Materials Database"}, "values": {"gap_slope_with_pressure_meV_per_GPa": -72.6, "gap_slope_with_log_volume_eV": 2.06, "least_direct_gap_slope_with_log_volume_eV": 2.22, "hydrostatic_bulk_modulus_GPa": 28.4}, "ground_state": {"method": "r²SCAN+rVV10", "program": "dft", "energy_above_hull_meV_per_atom": 65, "band_gap_eV": 2.92, "band_gap_with_spin_orbit_eV": 2.91, "magnetic_order": "none"}, "notes_on_the_results": {"notes": ["With 2% less and more volume (steps of 0.02 in ln V), and the shape and atoms relaxed, the pressure changes by +0.60 and −0.53 GPa, which is a bulk modulus of 28.4 GPa. Each 1% of volume changes a by 0.43%, b by 0.28% and c by 0.29%.", "The r²SCAN+rVV10 gap changes by −42 meV when squeezed and by +40 meV when stretched, so dE/d ln V is 2.06 eV and dE/dP is −72.6 meV per GPa.", "The least direct gap changes by −45 meV when squeezed and by +44 meV when stretched, so its dE/d ln V is 2.22 eV and its dE/dP is −78.1 meV per GPa.", "The remaining notes are on the crystal's structure and ground state.", "The crystal's relaxation began in space group Pbca with 32 atoms in the primitive cell, and ended within 0.03 Å of the higher symmetry of space group Pbcm."]}, "run_times": {"this_property": ["r²SCAN+rVV10 relaxation in a fixed cell, 6 runs (16 atoms, 100 k-points): from 6 s (1 step) to 30 s (5 steps) on 16 vCPUs, summing to 2.1 min.", "r²SCAN+rVV10 single point with band energies, 3 runs (16 atoms, 24 k-points, bands at 30 k-points): 13 to 16 s each on 16 vCPUs (Intel Xeon), summing to 43 s.", "Together these used 45 vCPU-minutes."]}}